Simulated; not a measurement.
{"formula": "ZrO2", "space_group": "P2_1/c", "property": "orbital make-up of the electronic states", "method": {"name": "r²SCAN, with Löwdin's projections of the states", "program": "our DFT code", "known_error": "In our tests on 61 crystals, our DFT code and VASP agreed within 0.05 eV on a centre and 1 point on a share nine times in ten, but another choice of orbitals often changes a share by 10 to 60% of itself, and typically moves a centre by 0.1 eV, or by 0.3 for an early metal's d and 0.7 for a metal's p."}, "notes": ["Our DFT code projects the states on free atoms' orbitals, made orthogonal by Löwdin's method, and our own script averages over energy, so counts and shares are approximate.", "A shell's centre is the mean energy of the middle 80% of its filled states, over all its element's atoms, and its marks are the means around their 10% and 90% points. Its count includes its share of the bonds, so a formally empty shell has one too.", "What a shell has below the lowest energy that is counted, as in the 2s bands of N, O and F, is left out, so its count can be short.", "Energies are from the valence-band top, and states are counted down to −12 eV. A shell may have gaps between its marks, so its centre is a mean and needn't be a level. Weight in a distant band can pull a mark far out, and the centre too.", "The shares of the highest filled and the lowest empty state are means over any states that are degenerate with them. Those within 0.3 eV can differ, since a flatter band nearby can outweigh that state.", "The rest of the states lies in shells that aren't named, such as most elements' outer s, or in no orbital, as between the atoms. Most metals' empty p shells aren't projected on, so their neighbours' counts and shares take in part of that weight.", "The remaining notes are on the crystal's structure and ground state.", "The gap in r²SCAN is typically 20 to 30% too narrow, by our tests."], "caution": "The crystal's structure or ground state is in some doubt; see the notes after the results.", "values": {"filled_shells": {"Zr 4d": {"electrons_per_atom": 1.7, "centre_eV": -3.26, "lower_mark_eV": -4.5, "upper_mark_eV": -1.3}, "O 2p": {"electrons_per_atom": 4.9, "centre_eV": -2.27, "lower_mark_eV": -4.2, "upper_mark_eV": -0.7}}, "shares_within_0.3_eV_of_the_valence_band_top_percent": {"O 2p": 97, "Zr 4d": 2, "the rest": 1}, "shares_within_0.3_eV_of_the_conduction_band_bottom_percent": {"Zr 4d": 87, "O 2p": 10, "the rest": 3}, "shares_of_the_highest_filled_state_percent": {"O 2p": 99, "the rest": 1}, "shares_of_the_lowest_empty_state_percent": {"Zr 4d": 86, "O 2p": 10, "the rest": 3}}, "structure": {"cell": {"a": 5.154, "b": 5.226, "c": 5.331, "beta": 99.41}, "sites": [["Zr", "4e", 0.2239, 0.0421, 0.2903], ["O", "4e", 0.0503, 0.7573, 0.0222], ["O", "4e", 0.4311, 0.1671, 0.6554]], "relaxed_in": "r²SCAN", "starting_structure": "a calculated one from the Open Quantum Materials Database"}, "ground_state": {"method": "r²SCAN", "program": "our DFT code", "energy_above_hull_meV_per_atom": 0, "magnetic_order": "none"}, "notes_on_the_results": {"notes": ["The remaining notes are on the crystal's structure and ground state.", "The crystal's relaxation moved far from the starting structure."]}, "run_times": {"this_property": ["Our DFT code, r²SCAN single point with density of states (12 atoms, 5×5×5 k-mesh, 11×11×11 k-mesh for the density of states): 17 s on 16 vCPUs (AMD EPYC)."]}}